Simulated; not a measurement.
{"formula": "TlNdP2S7", "space_group": "P2_1/c", "property": "surface energy and band edges", "of": {"face": "(1 1 0)", "termination": "S, with TlS at 0.96 Å beneath it as cut"}, "method": {"name": "r²SCAN+rVV10 on a slab, with HSE06 for the band edges that are marked so", "program": "our DFT code", "known_error": "In our tests on ten faces, ionisation energies were on average 0.4 eV off in HSE06 and 0.8 in r²SCAN, and up to 1.1 and 1.7 too low (MgO), and seven faces' affinities 0.3 and 0.4 eV off on average, and up to 0.9 and 1.2; the surface energy is untested."}, "notes": ["The cut isn't flat, but goes round some atoms.", "The cut breaks 7.1 Tl–S (3.21 to 3.43 Å) and 2.8 Nd–S (2.93 to 3.01 Å) bonds per nm², for the two new faces together.", "The band edges leave out the 4f levels of Nd, which may really lie in the gap and set the ionisation energy or the affinity.", "The slab is bare and stoichiometric. A learned potential (PET-OMat) chose its cut and starting positions, from which r²SCAN+rVV10 relaxed it, with its middle held. A reconstruction may have been missed.", "The remaining notes are on the crystal's structure and ground state.", "Nd is calculated as trivalent, with its 4f electrons held in the core, so their moment and levels are left out. Its PAW file is pslibrary's, regenerated with an added f projector that was set by agreement with VASP.", "The gap in r²SCAN+rVV10 is usually too narrow, but the 4f levels that are left out, above all Pr's and Tb's, can really lie inside a wide gap, and make the real one narrower still.", "The ground state's values with spin–orbit coupling are our DFT code's without it, plus the changes that VASP finds in r²SCAN, since our DFT code can't add it with our PAW files that hold 4f electrons in the core."], "values": {"surface_energy_J_per_m2": 0.31, "ionisation_energy_eV": 6.38, "electron_affinity_eV": 3.67, "ionisation_energy_hse06_eV": 6.72, "electron_affinity_hse06_eV": 3.38, "gap_at_face_eV": 2.71, "tensile_surface_stress_averaged_over_directions_N_per_m": 0.2, "outer_atoms_move_out_from_slab_middle_A": {"S": -0.01}}, "structure": {"cell": {"a": 9.633, "b": 12.268, "c": 9.019, "beta": 90.37}, "sites": [["Tl", "4e", 0.1056, 0.1898, 0.1262], ["Nd", "4e", 0.3551, 0.643, 0.6075], ["P", "4e", 0.2213, 0.5991, 0.9768], ["P", "4e", 0.3124, 0.0384, 0.8003], ["S", "4e", 0.1228, 0.7048, 0.1115], ["S", "4e", 0.1249, 0.5544, 0.789], ["S", "4e", 0.1597, 0.523, 0.4278], ["S", "4e", 0.2476, 0.0569, 0.5764], ["S", "4e", 0.3503, 0.1959, 0.8547], ["S", "4e", 0.4093, 0.6652, 0.9285], ["S", "4e", 0.4819, 0.5596, 0.3181]], "relaxed_in": "r²SCAN+rVV10", "starting_structure": "a calculated one from the Materials Project", "slab": {"atoms": 132, "thickness_A": 22.7, "surface_cell": {"a": 9.02, "b": 15.6, "gamma": 90.2}}}, "ground_state": {"method": "r²SCAN+rVV10", "program": "our DFT code", "energy_above_hull_meV_per_atom": 0, "magnetic_order_without_4f_moments": "none"}, "notes_on_the_results": {"notes": ["The values leave out spin–orbit coupling, which takes the crystal's gap from 2.71 to 2.68 eV, and can move both band edges."]}, "run_times": {"this_property": ["The learned potential PET-OMat, first guess at the structure, which DFT may not use (44 atoms): 19 s on 4 vCPUs (AMD EPYC).", "The learned potential PET-OMat, screening and relaxations of candidate slabs, 4 runs: from 2.9 min (at most 128 atoms, 1 face) to 12 min (at most 200 atoms, 6 faces) on 16 vCPUs, summing to 24 min.", "Our DFT code, r²SCAN+rVV10 relaxation in a fixed cell, 6 runs (4 k-points, cell with vacuum): from 27 s (44 atoms, 7 steps) to 2.9 min (132 atoms, 8 steps) on 16 vCPUs (AMD EPYC), summing to 6.6 min.", "Our DFT code, r²SCAN+rVV10 single point, 12 runs: from 12 s (44 atoms, 18 k-points) to 72 s (132 atoms, 6 k-points, cell with vacuum) on 16 vCPUs, summing to 7.0 min.", "Our DFT code, r²SCAN+rVV10 single point with band energies, 5 runs: from 9 s (44 atoms, 12 k-points, bands at 1 k-point) to 2.8 min (132 atoms, 6 k-points, bands at 14 k-points, cell with vacuum) on 16 vCPUs (AMD EPYC), summing to 7.7 min.", "Our DFT code, HSE06 single point with band energies (44 atoms, 6 k-points, bands at 1 k-point): 3.6 min on 32 vCPUs (Intel Xeon).", "Our DFT code, HSE06 single point, 2 runs (88 atoms, 2 k-points, cell with vacuum): 33 to 70 min each on 32 vCPUs.", "Our DFT code, HSE06 single point (44 atoms, 4 k-points, cell with vacuum): 11 min on 16 vCPUs (AMD EPYC).", "Together these used 72 vCPU-hours.", "These runs were for 3 cuts of its faces together."]}}